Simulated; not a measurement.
{"formula": "ZnSnAs2", "space_group": "P-4m2", "property": "Seebeck coefficient against doping and temperature", "of": {"carriers": "holes"}, "method": {"name": "Boltzmann equation at a constant relaxation time, on HSE06's bands with spin–orbit coupling, as our own script fitted them to its levels and r²SCAN's", "program": "The DFT code and BoltzTraP2 26.3.1", "known_error": "In our tests on five undoped semimetals at 300 K, it had the wrong sign in two, and missed the measured coefficients by 8 to 79 μV/K, while it gave another, Fe₂VAl, a false gap of about 1 eV. In later tests with the DFT code on ScAs and WSi₂, whose bands overlap by over 1 eV, it had the right signs, and missed their small coefficients by up to 7 μV/K. In our tests on 16 doped crystals with gaps under 1 eV in r²SCAN, it missed 66 measured coefficients by 20 μV/K in the median, and nine in ten by under 70."}, "notes": ["BoltzTraP2 interpolated the bands from 197 k-points that symmetry leaves distinct, and misses further points near the edges by about 1 meV.", "Each mass is that of one parabolic band with as many holes and the same conductivity or Seebeck coefficient. Those are of the holes alone, and count the undoped crystal's own among them.", "The values without an axis are for grains of all orientations side by side.", "While one sign of carrier conducts, the coefficient depends on how the relaxation time changes with energy, and not on its length. The second set of values has scattering in proportion to the density of states, which in doped crystals missed measurements by more, nearly always falling short, and sometimes had the wrong sign.", "Doping only moves the Fermi level in the static crystal's bands, which is crude at 10²¹ per cm³. Phonon drag and polarons are left out, and whether the crystal can be so doped or so heated isn't calculated.", "The remaining notes are on the crystal's structure and ground state.", "The ground state's two gaps alone don't show whether spin–orbit coupling has inverted the bands."], "caution": "Some of these results are doubtful; see the notes after them.", "structure": {"cell": {"a": 4.143, "c": 5.81}, "sites": [["Zn", "1a", 0, 0, 0], ["Sn", "1c", 0.5, 0.5, 0.5], ["As", "2g", 0, 0.5, 0.2244]], "relaxed_in": "r²SCAN+rVV10", "starting_structure": "a calculated one from the Materials Project"}, "values": {"net_doping_per_cm3": [1e+18, 1e+19, 1e+20, 1e+21], "seebeck_coefficient_microvolt_per_K": {"300 K": [342, 196, 94, 34], "600 K": [473, 326, 171, 67], "900 K": [-37, 371, 230, 98]}, "seebeck_coefficient_with_scattering_by_density_of_states_microvolt_per_K": {"300 K": [196, 55, 40, 11], "600 K": [96, 169, 78, 26], "900 K": [-252, 46, 116, 42]}, "seebeck_coefficient_by_axis_microvolt_per_K": {"a": {"300 K": [330, 189, 93, 34], "600 K": [465, 321, 168, 67], "900 K": [-51, 364, 226, 97]}, "c": {"300 K": [385, 216, 97, 34], "600 K": [495, 341, 179, 69], "900 K": [1, 388, 239, 101]}}, "conductivity_over_relaxation_time_1e18_per_ohm_m_s": {"300 K": [0.096, 0.78, 6.4, 56], "600 K": [0.073, 0.68, 6.2, 55], "900 K": [0.25, 0.66, 6.0, 54]}, "conductivity_over_relaxation_time_by_axis_1e18_per_ohm_m_s": {"a": {"300 K": [0.11, 0.87, 6.8, 56], "600 K": [0.08, 0.74, 6.6, 56], "900 K": [0.27, 0.7, 6.3, 55]}, "c": {"300 K": [0.063, 0.61, 5.5, 56], "600 K": [0.06, 0.57, 5.5, 54], "900 K": [0.2, 0.58, 5.5, 53]}}, "undoped_seebeck_coefficient_microvolt_per_K": {"300 K": -523, "600 K": -293, "900 K": -202}, "undoped_seebeck_coefficient_with_scattering_by_density_of_states_microvolt_per_K": {"300 K": -708, "600 K": -355, "900 K": -240}, "undoped_seebeck_coefficient_by_axis_microvolt_per_K": {"a": {"300 K": -519, "600 K": -298, "900 K": -211}, "c": {"300 K": -537, "600 K": -277, "900 K": -177}}, "undoped_conductivity_over_relaxation_time_1e18_per_ohm_m_s": {"300 K": 0.00015, "600 K": 0.033, "900 K": 0.29}, "undoped_conductivity_over_relaxation_time_by_axis_1e18_per_ohm_m_s": {"a": {"300 K": 0.00018, "600 K": 0.038, "900 K": 0.33}, "c": {"300 K": 0.0001, "600 K": 0.025, "900 K": 0.23}}, "undoped_carriers_of_each_sign_per_cm3": {"300 K": 250000000000000.0, "600 K": 8.8e+16, "900 K": 1e+18}, "fermi_level_below_the_valence_band_top_eV": {"300 K": [-0.02, 0.05, 0.16, 0.45], "600 K": [-0.14, -0.02, 0.14, 0.44], "900 K": [-0.25, -0.11, 0.09, 0.42]}, "conductivity_mass_in_electron_masses": {"300 K": [0.29, 0.36, 0.44, 0.5], "600 K": [0.4, 0.41, 0.45, 0.51], "900 K": [0.44, 0.45, 0.47, 0.52]}, "seebeck_mass_in_electron_masses": {"300 K": [0.31, 0.43, 0.72, 1.1], "600 K": [0.59, 0.63, 0.8, 1.1], "900 K": [0.78, 0.8, 0.89, 1.2]}, "highest_power_factor_over_relaxation_time_1e10_W_per_m_K2_s": {"300 K": 6.9, "600 K": 25, "900 K": 52}, "doping_at_that_power_factor_per_cm3": {"300 K": 4e+20, "600 K": 7e+20, "900 K": 1e+21}, "seebeck_coefficient_at_that_power_factor_microvolt_per_K": {"300 K": 51, "600 K": 79, "900 K": 98}, "with_a_coefficient_of_at_least_100_microvolt_per_K": {"highest_power_factor_over_relaxation_time_1e10_W_per_m_K2_s": {"300 K": 5.5, "600 K": 24, "900 K": 52}, "doping_at_that_power_factor_per_cm3": {"300 K": 8e+19, "600 K": 4e+20, "900 K": 9e+20}, "seebeck_coefficient_at_that_power_factor_microvolt_per_K": {"300 K": 102, "600 K": 100, "900 K": 102}}, "gap_of_these_bands_eV": 0.42}, "ground_state": {"method": "r²SCAN+rVV10", "program": "dft", "energy_above_hull_meV_per_atom": 0, "magnetic_order": "none"}, "notes_on_the_results": {"notes": ["The bands are r²SCAN's, corrected by a fit to HSE06's own levels at 63 k-points. Near the edges the fit misses a point that is left out of it by about 4 meV, on average.", "The bands have a gap of 0.42 eV, against a gap of 0.08 eV in r²SCAN with spin–orbit coupling.", "Within 0.3 eV of their top, the valence bands have maxima at Γ (one valley) and at Γ (one valley, 0.11 eV lower).", "The undoped crystal's own electrons and holes change the coefficient by 10 μV/K or more up to 10¹⁸ per cm³ at 600 K and up to 10¹⁹ at 900 K, and the second set's often at heavier doping and lower temperature too. Those values, of which some even have their sign reversed, hang on the gap, and on giving electrons and holes the same relaxation time.", "The undoped values hang on the gap, and the coefficient above all on the assumption that electrons and holes have the same relaxation time. At 300 and 600 K they hold only for a perfect crystal, since a real one's defects can outnumber so few carriers.", "The highest power factor is sought among the dopings of 10¹⁷ to 10²¹ per cm³ that give the coefficient the carriers' own sign, and leave the Fermi level within 0.5 eV of the gap. At 900 K it is still rising at one of those limits. At 300, 600 and 900 K its coefficient is under 100 μV/K in size, so the carriers' own conduction of heat would leave a poor thermoelectric.", "The remaining notes are on the crystal's structure and ground state.", "In r²SCAN+rVV10, a gap as narrow as this crystal's is often half the real one, or less."]}, "run_times": {"this_property": ["r²SCAN single point, 2 runs (4 atoms): 4 s (96 k-points) and 7 s (392 k-points) on 4 vCPUs (AMD EPYC).", "r²SCAN single point with band energies, 3 runs (4 atoms, 216 k-points): from 6 s (bands at 14 k-points) to 12 s (bands at 138 k-points) on 4 vCPUs (AMD EPYC), summing to 24 s.", "r²SCAN+SOC single point with band energies, 6 runs (4 atoms, 245 k-points): from 11 s (bands at 4 k-points) to 21 s (bands at 50 k-points) on 4 vCPUs (AMD EPYC), summing to 86 s.", "r²SCAN+SOC single point with band energies, 2 runs (4 atoms, 245 k-points): 10 s (bands at 73 k-points) and 12 s (bands at 85 k-points) on 16 vCPUs (AMD EPYC).", "Gaussian-process model of a hybrid's correction to the bands, 3 runs: 1 to 2 s each on 4 vCPUs (AMD EPYC), summing to 5 s.", "HSE06+SOC single point with band energies, 2 runs (4 atoms, 64 k-points, light settings): 49 s (bands at 20 k-points) and 58 s (bands at 28 k-points) on 16 vCPUs (AMD EPYC).", "BoltzTraP2, band interpolation and Boltzmann transport (4 atoms, 8 bands, 197 irreducible k-points): 17 s on 4 vCPUs (AMD EPYC).", "BoltzTraP2, band interpolation and search for valleys (4 atoms, 8 bands, 197 irreducible k-points): 18 s on 4 vCPUs (AMD EPYC).", "Together these used 45 vCPU-minutes."]}}